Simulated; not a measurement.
{"formula": "BaAgW2O8", "space_group": "P-1", "property": "electronic permittivity and Born charges", "method": {"name": "HSE06 perturbation theory, with the ions held, on the structure from r²SCAN, in its magnetic order", "program": "dft", "known_error": "In our tests of HSE06 on 15 magnetic insulators, beside four in which it gave no value or didn't finish, the electronic permittivity was typically 6% from the measured one, and no crystal's mean error was much over 10%, except in two compounds of Eu, whose values were 20 and 51% too high, but no tested crystal had a moment on a 4d or 5d metal."}, "notes": ["The indices and the reflectance, at normal incidence, hold well below the gap and above the vibrations, and the polarisability is by Clausius and Mossotti's relation. A single permittivity is a mean over directions, and the single index and the reflectance follow from the mean electronic permittivity. The principal indices are listed lowest first, and the birefringence is their spread.", "Tensors have x along a and y in the plane of a and b, and a Born tensor is that of the atom at its site's listed position, with a row for each direction of the field. An element's sites are numbered in the structure's order.", "The structure's stability wasn't tested in HSE06.", "The values leave out spin–orbit coupling.", "The remaining notes are on the crystal's structure and ground state.", "r²SCAN can choose the wrong magnetic order, or give one to a crystal that really has none."], "caution": "Some of these results are doubtful; see the notes after them.", "values": {"electronic_permittivity": 4.62, "refractive_index": 2.15, "principal_refractive_indices": [1.799, 2.167, 2.434], "birefringence": 0.635, "reflectance_below_the_gap": 0.133, "electronic_polarisability_Å3_per_formula_unit": 23.9, "electronic_permittivity_tensor": [[4.82, 0.49, -0.24], [0.49, 5.69, 0.34], [-0.24, 0.34, 3.34]], "born_charges_e": [{"site": "Ag", "mean": 2.54, "tensor": [[2.85, 0.65, -0.86], [0.26, 3.67, 0.69], [-0.44, 0.37, 1.09]]}, {"site": "Ba", "mean": 3.06, "tensor": [[2.62, -0.14, 0.26], [0.02, 3.14, 0.46], [-0.28, 0.73, 3.43]]}, {"site": "W", "mean": 5.96, "tensor": [[6.87, -0.61, 0.15], [0.34, 6.54, -0.26], [-0.12, 0.27, 4.47]]}, {"site": "O1", "mean": -2.19, "tensor": [[-2.71, -1.1, 0.39], [-1.16, -2.05, -0.07], [0.13, -0.19, -1.81]]}, {"site": "O2", "mean": -2.17, "tensor": [[-1.97, 1.55, 0.23], [1.15, -3.54, 0.33], [0.28, 0.17, -0.99]]}, {"site": "O3", "mean": -1.86, "tensor": [[-1.54, 0.69, 0.93], [0.53, -1.3, -0.66], [0.93, -0.88, -2.73]]}, {"site": "O4", "mean": -2.54, "tensor": [[-3.38, -0.78, -1.4], [-1.0, -3.05, 0.09], [-0.86, 0.08, -1.19]]}]}, "structure": {"cell": {"a": 4.965, "b": 6.244, "c": 6.738, "alpha": 108.26, "beta": 91.32, "gamma": 110.83}, "sites": [["Ag", "1a", 0, 0, 0], ["Ba", "1f", 0.5, 0, 0.5], ["W", "2i", 0.2476, 0.5222, 0.8453], ["O", "2i", 0.1355, 0.676, 0.1601], ["O", "2i", 0.2258, 0.7853, 0.797], ["O", "2i", 0.285, 0.3461, 0.5961], ["O", "2i", 0.3519, 0.3113, 0.0043]], "relaxed_in": "r²SCAN", "starting_structure": "a calculated one from the Alexandria database"}, "ground_state": {"method": "r²SCAN", "program": "dft", "energy_above_hull_meV_per_atom": 40, "magnetic_order": "antiferromagnetic"}, "notes_on_the_results": {"notes": ["Where the gap without exact exchange is narrow or closed, as it is here, HSE06's electronic permittivity can be far off.", "The remaining notes are on the crystal's structure and ground state.", "Without a U, the gap in r²SCAN of a compound with moments on an open d shell can be several times too narrow."]}, "run_times": {"this_property": ["HSE06 single point (24 atoms, 24 k-points, spin-polarised): 74 s on 16 vCPUs (Intel Xeon).", "HSE06 DFPT permittivity and Born charges with their ground state (24 atoms, 24 k-points, further k-points of its own for the field's response, spin-polarised): 18 min on 32 vCPUs (Intel Xeon).", "Together these used 9.9 vCPU-hours."]}}